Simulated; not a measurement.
{"material": "amorphous Dy₀.₉Si₀.₁O₁.₅₅ on SiGe", "family": "amorphous insulators on silicon, germanium and other cubic channels", "design": {"channel": "SiGe", "host": "Dy", "guest": "Si", "share": 0.1, "nitrogen": 0}, "what": "one periodic stack of partly crystallised Dy₀.₉Si₀.₁O₁.₅₅ and SiGe(001), with two interfaces", "formula": "Dy40Ge44O84Si48", "method": "A stack is periodic, with two abrupt interfaces on SiGe(001), and has no native oxide, interlayer, hydrogen or fixed charge. The insulator has just enough extra anions to take the electrons of the faces' cut bonds. The channel is an unstrained, ordered cell of eight atoms, and not a random alloy. The insulator was melted and quenched between the faces by the learned potential PET-MAD, with every mass set to 25 u, under restraints that keep the channel whole, its back bonds free of anions, the anions apart and the film unpolarised. Then r²SCAN relaxed it for up to about eight steps at one k-point, with the channel's inner planes held, and lined up the two sides by the potentials at their atoms. The insulator's edges are medians over 6 cells of the glass alone, which PET-MAD quenched and r²SCAN relaxed. They are from PBE0 with 1/ε∞ of exact exchange, in one snapshot of PET-MAD's zero-point and 300 K vibrations. The channel's edges are HSE06's at r²SCAN's lattice, with the valence edge raised as spin–orbit coupling raises r²SCAN's. The code is our DFT code, but for the channel's lattice and spin–orbit shift and the glass's ε∞, which are VASP's.", "check_against_measurements": {"summary": "This method failed its check, against internal photoemission from one group on 12 channels and photoemission from seven groups on silicon. Between channels, a change in the insulator's conduction edge over the channel's valence edge was 0.68 eV off (root mean square), where 0.5 was allowed and predicting no change gives 0.70. A change of insulator was 0.69 eV off for electrons, against 0.64, and 0.87 for holes, against 0.92. Without silica, both were about twice as far off as predicting no change. Against internal photoemission, the conduction edges of insulators other than silica lay 0.5 eV too low on silicon, on average, and 0.5 eV too high on germanium. Barriers for holes were 0.7 eV too high on average, and Al₂O₃'s and HfO₂'s on silicon 0.9 to 2.3 eV too high. Nine of the alloy channels weren't compared, SiGe among them. The channel's gap, which the barrier for electrons subtracts, is unchecked, as are the density, the permittivity and the bonds.", "properties": {}}, "known_limit": "Where our DFT code holds a lanthanide's 4f shell in the core, it uses pslibrary's PAW files with an added f projector. That projector was set by agreement with VASP, so a repeat in VASP isn't wholly independent.", "caveats": ["The potential feels no long-range field, and it sets where the ions near the interface end up, and so the interface's dipole. Melting eight pairs again in r²SCAN moved their mean barriers by up to 0.7 eV, and the standard errors leave that out.", "A stack has a gap if r²SCAN gives it over 0.3 eV at its one k-point. The others are averaged in, and the mean is unsound if they are the majority.", "The learned potential treated Dy as Y. DFT has Dy with its 4f shell in the core, so the edges leave out any 4f levels.", "By our own rule, a cell is partly crystallised if its cations' strongest Bragg peak is over half a perfect crystal's. Glassy ones have 0.15 to 0.4 of it, and some lie between.", "The hybrid's gaps of these glasses can miss those of real films by about 2 eV either way. Silica's is 9.9 eV against a measured 8.9 (Afanas'ev and Stesmans, 2000)."], "this_stack": {"electron_barrier_ev": 1.934, "hole_barrier_ev": 2.811, "r2scan_gap_at_one_k_point_ev": 1.153}, "mean_of_all_stacks": {"electron_barrier_ev": 1.924, "hole_barrier_ev": 2.821, "percent_with_a_gap": 100.0}, "partly_crystallised": true, "strongest_bragg_peak_of_the_cations": 0.519, "mean_atom_of_the_channel_faces": {"bonds_to_insulator_anions": 2.062, "bonds_to_insulator_cations": 0.0, "bonds_along_the_face": 0.0, "share_with_under_four_bonds": 0.062}, "largest_force_left_ev_angstrom": 0.08, "quench_ps": 13.8, "structure_from_learned_potential": {"lattice_angstrom": [[11.106, 0.0, 0.0], [0.0, 11.106, 0.0], [0.0, 0.0, 30.82]], "sites_fractional": [["Si", 0.9702, 0.9602, 0.4547], ["Ge", 0.2574, 0.2543, 0.4449], ["Si", 0.0096, 0.5299, 0.444], ["Ge", 0.2352, 0.733, 0.4554], ["Si", 0.5312, 0.0203, 0.4514], ["Ge", 0.7404, 0.2315, 0.4509], ["Si", 0.4814, 0.4461, 0.4598], ["Ge", 0.7544, 0.7548, 0.448], ["Si", 0.1173, 0.3787, 0.4052], ["Ge", 0.3897, 0.1227, 0.4044], ["Si", 0.1207, 0.872, 0.4085], ["Ge", 0.3879, 0.6124, 0.414], ["Si", 0.6162, 0.3657, 0.4066], ["Ge", 0.8841, 0.1156, 0.4076], ["Si", 0.6199, 0.8769, 0.405], ["Ge", 0.8748, 0.6304, 0.3992], ["Si", 0.0019, 0.2471, 0.3615], ["Ge", 0.2472, 0.0001, 0.3628], ["Si", 0.0058, 0.7544, 0.3589], ["Ge", 0.2502, 0.5038, 0.3626], ["Si", 0.5036, 0.2482, 0.3585], ["Ge", 0.7482, 0.9999, 0.3607], ["Si", 0.4997, 0.7449, 0.3632], ["Ge", 0.7414, 0.496, 0.361], ["Si", 0.1223, 0.125, 0.3153], ["Ge", 0.3778, 0.375, 0.3153], ["Si", 0.1223, 0.625, 0.3153], ["Ge", 0.3778, 0.875, 0.3153], ["Si", 0.6223, 0.125, 0.3153], ["Ge", 0.8778, 0.375, 0.3153], ["Si", 0.6223, 0.625, 0.3153], ["Ge", 0.8778, 0.875, 0.3153], ["Si", 0.0027, 0.0, 0.2703], ["Ge", 0.2472, 0.25, 0.2703], ["Si", 0.0027, 0.5, 0.2703], ["Ge", 0.2472, 0.75, 0.2703], ["Si", 0.5027, 0.0, 0.2703], ["Ge", 0.7472, 0.25, 0.2703], ["Si", 0.5027, 0.5, 0.2703], ["Ge", 0.7472, 0.75, 0.2703], ["Si", 0.1223, 0.375, 0.2252], ["Ge", 0.3778, 0.125, 0.2252], ["Si", 0.1223, 0.875, 0.2252], ["Ge", 0.3778, 0.625, 0.2252], ["Si", 0.6223, 0.375, 0.2252], ["Ge", 0.8778, 0.125, 0.2252], ["Si", 0.6223, 0.875, 0.2252], ["Ge", 0.8778, 0.625, 0.2252], ["Si", 0.0027, 0.25, 0.1802], ["Ge", 0.2472, 0.0, 0.1802], ["Si", 0.0027, 0.75, 0.1802], ["Ge", 0.2472, 0.5, 0.1802], ["Si", 0.5027, 0.25, 0.1802], ["Ge", 0.7472, 0.0, 0.1802], ["Si", 0.5027, 0.75, 0.1802], ["Ge", 0.7472, 0.5, 0.1802], ["Si", 0.1223, 0.125, 0.1351], ["Ge", 0.3778, 0.375, 0.1351], ["Si", 0.1223, 0.625, 0.1351], ["Ge", 0.3778, 0.875, 0.1351], ["Si", 0.6223, 0.125, 0.1351], ["Ge", 0.8778, 0.375, 0.1351], ["Si", 0.6223, 0.625, 0.1351], ["Ge", 0.8778, 0.875, 0.1351], ["Si", 0.0009, 0.0032, 0.0907], ["Ge", 0.2548, 0.2424, 0.0923], ["Si", 0.0039, 0.4994, 0.0894], ["Ge", 0.2438, 0.7528, 0.0875], ["Si", 0.5087, 0.9979, 0.0884], ["Ge", 0.7528, 0.2447, 0.0866], ["Si", 0.4989, 0.5046, 0.0905], ["Ge", 0.7533, 0.7498, 0.086], ["Si", 0.1329, 0.3714, 0.0505], ["Ge", 0.38, 0.1202, 0.0445], ["Si", 0.1287, 0.896, 0.0442], ["Ge", 0.3777, 0.6279, 0.0424], ["Si", 0.6179, 0.3798, 0.0467], ["Ge", 0.8845, 0.1131, 0.0398], ["Si", 0.6321, 0.8798, 0.0399], ["Ge", 0.8833, 0.6145, 0.0373], ["Si", 0.0255, 0.2494, 0.0039], ["Ge", 0.2392, 0.0231, 0.9938], ["Si", 0.0444, 0.7991, 0.9841], ["Ge", 0.2724, 0.4629, 0.001], ["Si", 0.4908, 0.2624, 0.0033], ["Ge", 0.7867, 0.9584, 0.9813], ["Si", 0.5091, 0.7491, 0.999], ["Ge", 0.7092, 0.5219, 0.9962], ["O", 0.2307, 0.7156, 0.6558], ["O", 0.5051, 0.515, 0.7892], ["O", 0.5566, 0.2158, 0.9597], ["O", 0.3042, 0.1634, 0.5588], ["O", 0.3326, 0.328, 0.7867], ["O", 0.685, 0.8874, 0.7202], ["Dy", 0.0611, 0.6522, 0.8167], ["O", 0.9201, 0.5041, 0.8072], ["O", 0.9623, 0.8196, 0.8254], ["Dy", 0.2532, 0.4782, 0.6512], ["Dy", 0.3199, 0.0473, 0.7142], ["O", 0.0002, 0.9563, 0.7517], ["Dy", 0.2631, 0.2499, 0.9196], ["O", 0.7038, 0.693, 0.4978], ["O", 0.2622, 0.6924, 0.8468], ["O", 0.1183, 0.6144, 0.4661], ["Dy", 0.6096, 0.774, 0.5583], ["O", 0.1249, 0.1953, 0.8735], ["O", 0.5902, 0.0388, 0.6232], ["O", 0.9607, 0.3206, 0.9652], ["Dy", 0.6952, 0.5442, 0.8018], ["O", 0.7412, 0.0253, 0.7979], ["O", 0.1455, 0.7871, 0.9452], ["Dy", 0.046, 0.3344, 0.8266], ["O", 0.9897, 0.1567, 0.584], ["O", 0.4329, 0.3893, 0.6093], ["O", 0.0095, 0.7224, 0.5706], ["O", 0.6053, 0.647, 0.9788], ["O", 0.0461, 0.6808, 0.7457], ["Dy", 0.3913, 0.7291, 0.6971], ["O", 0.2546, 0.788, 0.5087], ["Si", 0.6354, 0.7499, 0.7279], ["O", 0.364, 0.362, 0.4759], ["O", 0.4238, 0.5314, 0.6875], ["O", 0.6074, 0.6975, 0.68], ["Dy", 0.982, 0.3544, 0.6241], ["O", 0.8879, 0.3214, 0.6906], ["Si", 0.7618, 0.4022, 0.69], ["O", 0.1582, 0.4818, 0.852], ["O", 0.9472, 0.1859, 0.7925], ["O", 0.4641, 0.9558, 0.4907], ["Dy", 0.8499, 0.4923, 0.8884], ["O", 0.273, 0.8566, 0.7373], ["Dy", 0.9727, 0.9098, 0.5672], ["Dy", 0.0684, 0.5545, 0.5388], ["O", 0.4963, 0.1885, 0.7045], ["O", 0.9289, 0.8762, 0.9633], ["O", 0.2121, 0.457, 0.9475], ["Dy", 0.2761, 0.7466, 0.5867], ["O", 0.8098, 0.2886, 0.4988], ["Dy", 0.9731, 0.5123, 0.7261], ["O", 0.7739, 0.8539, 0.5873], ["Dy", 0.2989, 0.3563, 0.5548], ["O", 0.993, 0.664, 0.9959], ["Dy", 0.5696, 0.3704, 0.9049], ["Dy", 0.0634, 0.0199, 0.8233], ["O", 0.9437, 0.0047, 0.878], ["Dy", 0.8791, 0.8188, 0.8908], ["Dy", 0.5785, 0.7193, 0.903], ["Dy", 0.1775, 0.1164, 0.6144], ["O", 0.2906, 0.3298, 0.7037], ["O", 0.6991, 0.6054, 0.5825], ["Dy", 0.307, 0.9075, 0.906], ["O", 0.1266, 0.161, 0.9759], ["Dy", 0.5161, 0.2282, 0.6378], ["O", 0.1726, 0.3179, 0.6168], ["Dy", 0.7554, 0.2129, 0.8262], ["O", 0.2389, 0.9519, 0.8408], ["Dy", 0.0934, 0.8341, 0.7001], ["Dy", 0.1699, 0.6118, 0.909], ["Dy", 0.6202, 0.0756, 0.7442], ["Dy", 0.2913, 0.0003, 0.523], ["Dy", 0.838, 0.8724, 0.7742], ["O", 0.2349, 0.5499, 0.5771], ["O", 0.1871, 0.1623, 0.7556], ["O", 0.4443, 0.901, 0.6702], ["O", 0.3815, 0.0886, 0.9036], ["Si", 0.4556, 0.9773, 0.626], ["O", 0.5656, 0.4703, 0.5007], ["O", 0.1088, 0.386, 0.7566], ["O", 0.1655, 0.9394, 0.5781], ["O", 0.0594, 0.5022, 0.6628], ["Si", 0.2281, 0.3024, 0.7497], ["O", 0.9862, 0.6417, 0.8905], ["Dy", 0.3748, 0.8487, 0.8038], ["O", 0.6955, 0.407, 0.8523], ["O", 0.707, 0.4213, 0.7382], ["O", 0.8966, 0.301, 0.8733], ["O", 0.131, 0.0382, 0.6792], ["O", 0.3652, 0.0896, 0.6394], ["O", 0.7744, 0.0865, 0.9464], ["O", 0.1182, 0.3668, 0.5249], ["O", 0.0038, 0.0078, 0.5032], ["O", 0.7977, 0.0858, 0.6981], ["O", 0.4473, 0.811, 0.9565], ["O", 0.6063, 0.1718, 0.8715], ["Dy", 0.437, 0.1685, 0.8296], ["O", 0.184, 0.1498, 0.479], ["Dy", 0.8705, 0.659, 0.6184], ["O", 0.4221, 0.9126, 0.5804], ["Dy", 0.4917, 0.3772, 0.739], ["O", 0.4776, 0.8654, 0.8693], ["O", 0.3921, 0.3254, 0.8739], ["O", 0.9112, 0.4794, 0.5764], ["O", 0.5119, 0.7582, 0.7563], ["O", 0.6328, 0.1166, 0.4676], ["Dy", 0.5822, 0.0439, 0.9206], ["Dy", 0.3623, 0.4988, 0.8372], ["Dy", 0.7549, 0.4974, 0.5239], ["O", 0.7225, 0.4678, 0.9425], ["O", 0.8146, 0.5312, 0.6723], ["O", 0.587, 0.2359, 0.7862], ["O", 0.7407, 0.668, 0.8641], ["O", 0.7062, 0.8706, 0.9307], ["O", 0.4654, 0.6827, 0.595], ["O", 0.8688, 0.8595, 0.4663], ["Dy", 0.0047, 0.216, 0.5165], ["O", 0.4383, 0.0259, 0.776], ["O", 0.384, 0.3494, 0.9816], ["Dy", 0.9518, 0.1629, 0.9182], ["O", 0.6566, 0.3614, 0.6565], ["Dy", 0.7572, 0.9398, 0.6556], ["Dy", 0.9759, 0.1359, 0.7241], ["Dy", 0.5576, 0.5442, 0.632], ["O", 0.9234, 0.5093, 0.4857], ["O", 0.9246, 0.8274, 0.6573], ["O", 0.746, 0.6925, 0.7558], ["O", 0.4843, 0.5508, 0.8899]]}, "structure_after_r2scan": {"lattice_angstrom": [[11.106, 0.0, 0.0], [0.0, 11.106, 0.0], [0.0, 0.0, 30.82]], "sites_fractional": [["Si", 0.9689, 0.9636, 0.4537], ["Ge", 0.2568, 0.2588, 0.4455], ["Si", 0.0066, 0.5297, 0.4444], ["Ge", 0.2291, 0.7341, 0.4559], ["Si", 0.5274, 0.0202, 0.453], ["Ge", 0.7335, 0.2321, 0.4522], ["Si", 0.4771, 0.4506, 0.4597], ["Ge", 0.7571, 0.7601, 0.4493], ["Si", 0.1155, 0.3787, 0.4057], ["Ge", 0.3869, 0.1244, 0.4055], ["Si", 0.1179, 0.8714, 0.4085], ["Ge", 0.3839, 0.6164, 0.4153], ["Si", 0.6125, 0.3659, 0.4075], ["Ge", 0.8795, 0.1189, 0.4084], ["Si", 0.619, 0.8776, 0.4066], ["Ge", 0.8727, 0.6323, 0.3999], ["Si", 0.0007, 0.2471, 0.3614], ["Ge", 0.2463, 0.9995, 0.3627], ["Si", 0.0042, 0.7539, 0.3586], ["Ge", 0.2497, 0.5039, 0.3628], ["Si", 0.5025, 0.2474, 0.3586], ["Ge", 0.7468, 0.999, 0.3609], ["Si", 0.4994, 0.7456, 0.3635], ["Ge", 0.7401, 0.4951, 0.3613], ["Si", 0.1223, 0.125, 0.3153], ["Ge", 0.3778, 0.375, 0.3153], ["Si", 0.1223, 0.625, 0.3153], ["Ge", 0.3778, 0.875, 0.3153], ["Si", 0.6223, 0.125, 0.3153], ["Ge", 0.8778, 0.375, 0.3153], ["Si", 0.6223, 0.625, 0.3153], ["Ge", 0.8778, 0.875, 0.3153], ["Si", 0.0027, 0.0, 0.2703], ["Ge", 0.2472, 0.25, 0.2703], ["Si", 0.0027, 0.5, 0.2703], ["Ge", 0.2472, 0.75, 0.2703], ["Si", 0.5027, 0.0, 0.2703], ["Ge", 0.7472, 0.25, 0.2703], ["Si", 0.5027, 0.5, 0.2703], ["Ge", 0.7472, 0.75, 0.2703], ["Si", 0.1223, 0.375, 0.2252], ["Ge", 0.3778, 0.125, 0.2252], ["Si", 0.1223, 0.875, 0.2252], ["Ge", 0.3778, 0.625, 0.2252], ["Si", 0.6223, 0.375, 0.2252], ["Ge", 0.8778, 0.125, 0.2252], ["Si", 0.6223, 0.875, 0.2252], ["Ge", 0.8778, 0.625, 0.2252], ["Si", 0.0027, 0.25, 0.1802], ["Ge", 0.2472, 0.0, 0.1802], ["Si", 0.0027, 0.75, 0.1802], ["Ge", 0.2472, 0.5, 0.1802], ["Si", 0.5027, 0.25, 0.1802], ["Ge", 0.7472, 0.0, 0.1802], ["Si", 0.5027, 0.75, 0.1802], ["Ge", 0.7472, 0.5, 0.1802], ["Si", 0.1223, 0.125, 0.1351], ["Ge", 0.3778, 0.375, 0.1351], ["Si", 0.1223, 0.625, 0.1351], ["Ge", 0.3778, 0.875, 0.1351], ["Si", 0.6223, 0.125, 0.1351], ["Ge", 0.8778, 0.375, 0.1351], ["Si", 0.6223, 0.625, 0.1351], ["Ge", 0.8778, 0.875, 0.1351], ["Si", 0.9991, 0.0039, 0.0909], ["Ge", 0.255, 0.2424, 0.0925], ["Si", 0.0022, 0.4996, 0.0899], ["Ge", 0.2434, 0.7528, 0.0877], ["Si", 0.5075, 0.9984, 0.0887], ["Ge", 0.7512, 0.2456, 0.0867], ["Si", 0.4975, 0.5047, 0.0901], ["Ge", 0.7528, 0.7502, 0.0859], ["Si", 0.1281, 0.3691, 0.0514], ["Ge", 0.3777, 0.1178, 0.0449], ["Si", 0.1245, 0.894, 0.0452], ["Ge", 0.3729, 0.6258, 0.0417], ["Si", 0.6153, 0.3785, 0.046], ["Ge", 0.8792, 0.1116, 0.0399], ["Si", 0.6275, 0.8783, 0.0399], ["Ge", 0.8785, 0.6112, 0.0378], ["Si", 0.0223, 0.2448, 0.0057], ["Ge", 0.2359, 0.0203, 0.9933], ["Si", 0.0337, 0.8001, 0.9859], ["Ge", 0.2645, 0.4604, 0.0017], ["Si", 0.4848, 0.261, 0.0038], ["Ge", 0.7754, 0.9619, 0.9817], ["Si", 0.5054, 0.7468, 0.9992], ["Ge", 0.7063, 0.5215, 0.9958], ["O", 0.22, 0.7243, 0.656], ["O", 0.4894, 0.5178, 0.7906], ["O", 0.5444, 0.2136, 0.9589], ["O", 0.3033, 0.1659, 0.5617], ["O", 0.3198, 0.3315, 0.7881], ["O", 0.6706, 0.8922, 0.7207], ["Dy", 0.0465, 0.6573, 0.8177], ["O", 0.9102, 0.5094, 0.8091], ["O", 0.9467, 0.8264, 0.8248], ["Dy", 0.246, 0.482, 0.6505], ["Dy", 0.3108, 0.0506, 0.7138], ["O", 0.9984, 0.9612, 0.7526], ["Dy", 0.2589, 0.2442, 0.9207], ["O", 0.7037, 0.696, 0.4987], ["O", 0.2578, 0.7064, 0.8579], ["O", 0.1144, 0.6139, 0.4674], ["Dy", 0.6012, 0.7745, 0.558], ["O", 0.1161, 0.204, 0.8749], ["O", 0.5801, 0.0443, 0.6232], ["O", 0.9546, 0.3162, 0.9678], ["Dy", 0.6787, 0.5506, 0.8009], ["O", 0.7326, 0.0303, 0.7977], ["O", 0.1334, 0.7909, 0.9466], ["Dy", 0.0378, 0.3387, 0.8275], ["O", 0.9815, 0.1628, 0.5827], ["O", 0.4205, 0.3961, 0.61], ["O", 0.0037, 0.7287, 0.5725], ["O", 0.6048, 0.648, 0.979], ["O", 0.0412, 0.6827, 0.7466], ["Dy", 0.3838, 0.7344, 0.6957], ["O", 0.2456, 0.7901, 0.5094], ["Si", 0.6277, 0.7524, 0.7272], ["O", 0.3594, 0.3672, 0.4768], ["O", 0.4159, 0.5366, 0.6878], ["O", 0.6015, 0.7021, 0.6789], ["Dy", 0.9741, 0.3597, 0.6233], ["O", 0.8772, 0.3231, 0.69], ["Si", 0.7516, 0.405, 0.6893], ["O", 0.147, 0.4942, 0.8512], ["O", 0.9411, 0.1879, 0.7933], ["O", 0.461, 0.9567, 0.493], ["Dy", 0.8374, 0.5001, 0.8854], ["O", 0.2674, 0.8595, 0.7372], ["Dy", 0.9633, 0.9126, 0.5619], ["Dy", 0.0602, 0.5604, 0.5395], ["O", 0.4857, 0.1943, 0.7043], ["O", 0.9149, 0.8733, 0.9662], ["O", 0.2062, 0.4569, 0.948], ["Dy", 0.2643, 0.7522, 0.5865], ["O", 0.7999, 0.291, 0.5006], ["Dy", 0.963, 0.5165, 0.7258], ["O", 0.7678, 0.8512, 0.5885], ["Dy", 0.2899, 0.3582, 0.5548], ["O", 0.9887, 0.6623, 0.9972], ["Dy", 0.5639, 0.3697, 0.9046], ["Dy", 0.053, 0.0215, 0.8234], ["O", 0.9481, 0.0036, 0.8817], ["Dy", 0.8688, 0.8246, 0.8913], ["Dy", 0.5694, 0.7216, 0.9028], ["Dy", 0.1664, 0.1188, 0.6139], ["O", 0.2824, 0.3388, 0.705], ["O", 0.6877, 0.6089, 0.5822], ["Dy", 0.2965, 0.8988, 0.9028], ["O", 0.1242, 0.1591, 0.978], ["Dy", 0.5019, 0.2324, 0.6372], ["O", 0.1653, 0.3199, 0.6178], ["Dy", 0.7454, 0.22, 0.8246], ["O", 0.2318, 0.9567, 0.8384], ["Dy", 0.0853, 0.8357, 0.7003], ["Dy", 0.1552, 0.6148, 0.9114], ["Dy", 0.6106, 0.0816, 0.7436], ["Dy", 0.2849, 0.006, 0.5231], ["Dy", 0.8305, 0.881, 0.7708], ["O", 0.2251, 0.5538, 0.5783], ["O", 0.1806, 0.1654, 0.755], ["O", 0.4407, 0.9068, 0.6712], ["O", 0.3728, 0.0867, 0.9011], ["Si", 0.4461, 0.9817, 0.6265], ["O", 0.559, 0.4756, 0.5015], ["O", 0.0954, 0.3869, 0.7569], ["O", 0.1538, 0.9443, 0.5768], ["O", 0.0522, 0.5032, 0.6639], ["Si", 0.2175, 0.3069, 0.7501], ["O", 0.9728, 0.6493, 0.8909], ["Dy", 0.3712, 0.8561, 0.8021], ["O", 0.6844, 0.4105, 0.8505], ["O", 0.6956, 0.4252, 0.7377], ["O", 0.8854, 0.3053, 0.8728], ["O", 0.122, 0.041, 0.6792], ["O", 0.3536, 0.0916, 0.641], ["O", 0.765, 0.0883, 0.9458], ["O", 0.1065, 0.3703, 0.529], ["O", 0.0087, 0.0155, 0.5013], ["O", 0.7944, 0.0815, 0.7007], ["O", 0.4414, 0.8073, 0.9567], ["O", 0.5984, 0.1764, 0.8706], ["Dy", 0.4265, 0.1728, 0.8293], ["O", 0.1863, 0.1616, 0.4828], ["Dy", 0.8581, 0.6664, 0.6183], ["O", 0.4082, 0.9159, 0.5818], ["Dy", 0.4772, 0.3825, 0.7388], ["O", 0.4735, 0.8697, 0.8688], ["O", 0.3833, 0.328, 0.8748], ["O", 0.9026, 0.4893, 0.5774], ["O", 0.5045, 0.7557, 0.756], ["O", 0.6291, 0.1161, 0.4699], ["Dy", 0.5718, 0.043, 0.9184], ["Dy", 0.3526, 0.5025, 0.8406], ["Dy", 0.749, 0.5011, 0.5235], ["O", 0.7177, 0.4671, 0.9419], ["O", 0.8056, 0.5335, 0.6718], ["O", 0.5751, 0.2405, 0.7859], ["O", 0.7285, 0.6695, 0.8632], ["O", 0.6964, 0.8724, 0.9303], ["O", 0.4544, 0.6875, 0.5964], ["O", 0.8702, 0.8637, 0.4711], ["Dy", 0.9958, 0.2213, 0.5154], ["O", 0.4322, 0.0289, 0.7756], ["O", 0.3751, 0.3464, 0.9836], ["Dy", 0.9404, 0.1696, 0.9182], ["O", 0.646, 0.3634, 0.6558], ["Dy", 0.7466, 0.9408, 0.6565], ["Dy", 0.9731, 0.1399, 0.7241], ["Dy", 0.5482, 0.5473, 0.6317], ["O", 0.9199, 0.5078, 0.486], ["O", 0.9061, 0.8225, 0.6642], ["O", 0.7396, 0.6968, 0.755], ["O", 0.4798, 0.5497, 0.8913]]}, "definitions": "The barrier for holes is the channel's valence edge less the insulator's, and that for electrons is the insulator's conduction edge less the channel's. By our own rule, the glass's valence edge passes over one filled level for every 20 anions, which in oxides usually puts it 0.2 to 0.7 eV under the highest, and with nitrogen can put it further. Its conduction edge passes over up to as many empty levels that are spread over fewer than ten atoms.", "run_times": ["r²SCAN and HSE06 on the channel's crystal in our DFT code (8 atoms): 40 s on 16 vCPUs (AMD EPYC).", "melt, quench and vibrations of the glass with PET-MAD, 6 runs (102 atoms): 1,871 to 2,344 s each on 4 vCPUs (AMD EPYC, Intel Xeon).", "r²SCAN relaxation of the glass in our DFT code, 6 runs (102 atoms): 235 to 372 s each on 16 vCPUs (AMD EPYC, Intel Xeon).", "levels of the glass in our DFT code, once with HSE06 and twice with dielectric-dependent PBE0, 6 runs (102 atoms): 291 to 630 s each on 16 vCPUs (AMD EPYC, Intel Xeon).", "melt and quench of the insulator on the channel with PET-MAD, 10 runs (216 atoms): 834 to 1,366 s each on 16 vCPUs (AMD EPYC).", "r²SCAN relaxation of the stack in our DFT code, 10 runs (216 atoms): 158 to 418 s each on 16 vCPUs (AMD EPYC, Intel Xeon)."]}